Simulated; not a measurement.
{"formula": "RuO2", "space_group": "Pa-3", "property": "relaxed structure and ground state", "method": {"name": "vdW-DF-cx", "program": "VASP 6.6.1", "in_general": "The crystal is relaxed with density functional theory in VASP, a plane-wave PAW code, using vdW-DF-cx, a nonlocal van der Waals functional, with spin. DFT starts from a learned potential's guess (PET-MAD or PET-OMat) where that lies near the starting structure, and from the starting structure too where the guess goes far. A few collinear magnetic orders are tried wherever a moment survives, and the relaxation keeps the starting symmetry unless such an order lowers it. All this is at 0 K, for perfectly ordered crystals, without zero-point energy, spin–orbit coupling or a Hubbard U. VASP gives the energies, forces and stresses, and our own optimiser moves the atoms and the cell, with the stress corrected for the finite cutoff."}, "structure": {"cell": {"a": 4.831}, "sites": [["Ru", "4a", 0, 0, 0], ["O", "8c", 0.3516, 0.3516, 0.3516]], "relaxed_in": "vdW-DF-cx", "starting_structure": "a calculated one from the Materials Project", "before_relaxation": {"space_group": "Pa-3", "cell": {"a": 4.842}, "sites": [["Ru", "4a", 0, 0, 0], ["O", "8c", 0.3509, 0.3509, 0.3509]]}}, "values": {"volume_Å3_per_atom": 9.4, "density_g_per_cm3": 7.84, "formation_energy_eV_per_atom": -1.1, "band_gap_eV": 0.0, "magnetic_order": "none"}, "notes_on_the_results": {"notes": ["Relaxed RuO₂: space group Pa-3, 12 atoms in the primitive cell, 9.40 Å³ per atom, 7.84 g/cm³", "Neighbours: Ru has 6 O at 1.98 Å [RuO₆ octahedron, angles 82 to 98°]. O has 3 Ru at 1.98 Å. The shortest Ru–Ru distance is 3.42 Å.", "Formation energy: −1.100 eV per atom, from hcp Ru (space group P6_3/mmc) and O₂ molecules.", "Magnetism: no moments. No lower state came from starting with parallel or opposed spins.", "Band gap (vdW-DF-cx): none, so it is a metal. The density of states at the Fermi level, averaged over about 0.1 eV, is 0.46 per eV per atom."]}, "run_times": {"this_calculation": ["VASP, vdW-DF-cx single point, 5 runs (12 atoms): from 40 s (128 k-points, light settings) to 2.2 min (54 k-points, spin-polarised, light settings) on 16 vCPUs, summing to 6.3 min.", "VASP, vdW-DF-cx single point, 3 runs (24 atoms, spin-polarised, light settings): from 2.3 min (4×4×4 k-mesh) to 3.5 min (64 k-points) on 32 vCPUs, summing to 8.5 min.", "The learned potential PET-OMat, finite-difference Hessian to precondition DFT's relaxation (12 atoms): 11 s on 4 vCPUs (Intel Xeon).", "VASP, vdW-DF-cx relaxation (12 atoms, 250 k-points, 3 steps): 2.0 min on 16 vCPUs (AMD EPYC).", "VASP, vdW-DF-cx single point with band energies (12 atoms, 432 k-points, bands at 69 k-points): 1.7 min on 16 vCPUs (AMD EPYC).", "Together these used 7.2 vCPU-hours."]}}